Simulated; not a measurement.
{"formula": "Ba2TaN3", "space_group": "C2/c", "property": "orbital make-up of the electronic states", "method": {"name": "r²SCAN, with Löwdin's projections of the states", "program": "our DFT code", "known_error": "In our tests on 61 crystals, our DFT code and VASP agreed within 0.05 eV on a centre and 1 point on a share nine times in ten, but another choice of orbitals often changes a share by 10 to 60% of itself, and typically moves a centre by 0.1 eV, or by 0.3 for an early metal's d and 0.7 for a metal's p."}, "notes": ["Our DFT code projects the states on free atoms' orbitals, made orthogonal by Löwdin's method, and our own script averages over energy, so counts and shares are approximate.", "A shell's centre is the mean energy of the middle 80% of its filled states, over all its element's atoms, and its marks are the means around their 10% and 90% points. Its count includes its share of the bonds, so a formally empty shell has one too.", "What a shell has below the lowest energy that is counted, as in the 2s bands of N, O and F, is left out, so its count can be short.", "Energies are from the valence-band top, and states are counted down to −12 eV, or −17 for Ba 5p. A shell may have gaps between its marks, so its centre is a mean and needn't be a level. Weight in a distant band can pull a mark far out, and the centre too.", "The shares of the highest filled and the lowest empty state are means over any states that are degenerate with them. Those within 0.3 eV can differ, since a flatter band nearby can outweigh that state.", "The rest of the states lies in shells that aren't named, such as most elements' outer s, or in no orbital, as between the atoms. Most metals' empty p shells aren't projected on, so their neighbours' counts and shares take in part of that weight.", "The empty d shell of Ba is projected on for the shares, and not for the counts.", "The d shell of Ba is wide enough to take in part of the neighbours' states, so its weight in the filled states can be too high.", "These states are calculated without spin–orbit coupling, which would split Ba 5p and Ta 5d.", "The remaining notes are on the crystal's structure and ground state.", "One of its competing phases is an azide, and r²SCAN makes azides too stable beside N₂. So an azide can seem stable though the real one would release energy by giving off N₂.", "The gap in r²SCAN is typically 20 to 30% too narrow, by our tests."], "structure": {"cell": {"a": 6.171, "b": 11.853, "c": 13.303, "beta": 91.19}, "sites": [["Ba", "8f", 0.2435, 0.1141, 0.4238], ["Ba", "8f", 0.2495, 0.1977, 0.859], ["Ta", "8f", 0.2403, 0.4972, 0.3336], ["N", "4e", 0, 0.0072, 0.25], ["N", "4e", 0, 0.5599, 0.25], ["N", "8f", 0.1911, 0.3428, 0.3713], ["N", "8f", 0.2255, 0.0903, 0.0503]], "relaxed_in": "r²SCAN", "starting_structure": "a calculated one from the Materials Project"}, "values": {"filled_shells": {"Ba 5p": {"electrons_per_atom": 6.0, "centre_eV": -11.92, "lower_mark_eV": -13.3, "upper_mark_eV": -10.9}, "Ta 5d": {"electrons_per_atom": 3.1, "centre_eV": -2.54, "lower_mark_eV": -6.3, "upper_mark_eV": -1.2}, "N 2p": {"electrons_per_atom": 4.4, "centre_eV": -1.51, "lower_mark_eV": -3.3, "upper_mark_eV": -0.3}}, "shares_within_0.3_eV_of_the_valence_band_top_percent": {"N 2p": 84, "Ba 5d": 10, "Ta 5d": 1, "the rest": 5}, "shares_within_0.3_eV_of_the_conduction_band_bottom_percent": {"Ba 5d": 75, "Ta 5d": 14, "N 2p": 7, "the rest": 4}, "shares_of_the_highest_filled_state_percent": {"N 2p": 91, "Ba 5d": 3, "Ta 5d": 1, "the rest": 5}, "shares_of_the_lowest_empty_state_percent": {"Ba 5d": 80, "Ta 5d": 12, "N 2p": 5, "the rest": 2}}, "ground_state": {"method": "r²SCAN", "program": "our DFT code", "energy_above_hull_meV_per_atom": 0, "magnetic_order": "none"}, "notes_on_the_results": {"notes": ["The highest energy at which Ba 5p holds most of the states is −10.64 eV, and the next band begins 6.95 eV above that."]}, "run_times": {"this_property": ["Our DFT code, r²SCAN single point with density of states, 2 runs (24 atoms, 75 k-points, 500-point k-mesh for the density of states): 71 to 72 s each on 16 vCPUs (AMD EPYC).", "Of these, the runs added for the analysis of the shells (methods run: r²SCAN) used 19 vCPU-minutes.", "Of these, the runs added for the analysis of the band edges (methods run: r²SCAN) used 19 vCPU-minutes.", "A calculation may also rest on runs that weren't added for it."]}}